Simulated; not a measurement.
{"formula": "Rb2Cu2TiS4", "space_group": "P4_2/mcm", "property": "point defect", "of": {"defect": "F on S's site"}, "method": {"name": "HSE06 supercell at one k-point, with the atoms held where r²SCAN left them after a search in PBEsol, and corrected for its size", "program": "VASP 6.6.1, with our DFT code for the band gap and the permittivities, and pydefect 0.10.1 for the correction"}, "notes": ["Charges from +1 to −1 were calculated, in a supercell of 72 atoms whose images lie 11.2 Å apart. There, at one mean-value k-point, away from Γ, VASP relaxed eleven defect structures with PBEsol, and then, with r²SCAN, the best at each charge that the defect held. A relaxation stops, often at its first step in the second functional, once it is predicted to gain under 4 meV more in the first or 8 meV in the second, and that gain is counted. One that runs out of steps may have up to 50 meV left. The size correction (after Kumagai and Oba) uses a static permittivity of 7.1 to 8.1 by axis.", "Only the nearest neighbours are listed, so longer bonds may be left out.", "The remaining notes are on the crystal's structure and ground state.", "r²SCAN puts Cu's and Ag's filled d levels too high, so such a compound's gap is typically 0.6 to 1.1 eV too narrow, and can close."], "caution": "Some of these results are doubtful; see the notes after them.", "structure": {"cell": {"a": 5.591, "c": 13.294}, "sites": [["Rb", "4i", 0.2611, 0.2611, 0], ["Cu", "4e", 0, 0.5, 0.25], ["Ti", "2b", 0, 0, 0.25], ["S", "8o", 0.2387, 0.2387, 0.3454]], "relaxed_in": "r²SCAN", "starting_structure": "a measured one from the Crystallography Open Database"}, "values": {"host_band_gap_eV": 2.64, "stable_charges": [1, 0], "further_charges_may_be_stable": true, "transition_levels": [{"charges": "+1/0", "above_valence_band_eV": 1.6, "below_conduction_band_eV": 1.04}]}, "ground_state": {"method": "r²SCAN", "program": "our DFT code", "energy_above_hull_meV_per_atom": 0, "magnetic_order": "none"}, "notes_on_the_results": {"notes": ["VASP then ran HSE06 on three of the defect's structures and on the perfect cell, with the atoms held. Those are the states that were stable in r²SCAN or might become so, and the hybrid hasn't tested any other charge. The valence-band top is the perfect cell's highest level, moved by r²SCAN's step from its k-point to the true top, and the gap of 2.6 eV is HSE06's by our DFT code.", "As the Fermi level rises through the gap, the defect's charge goes from +1 to 0. (+1/0) lies 1.60 eV above the valence-band top and 1.04 eV below the conduction-band bottom. No negative state was found to be stable in the gap (but no starting structure put a second electron into the first one's distortion).", "Counting from the valence-band top, the study from r²SCAN's energies, in the same gap, has (+1/0) at 1.57 eV. That study's energy at a charge of 0 isn't plain r²SCAN's, whose self-interaction tends to spread a carrier. The trapped electron's energy is taken from its orbital, as calculated in the same structure without that carrier.", "At a charge of +1, it has 1 Ti at 1.87 Å, where S had 1 Ti at 2.27 Å and 2 Cu at 2.35 Å (of which 2 Cu are now 3.02 to 3.12 Å away), and lies 0.6 Å off the site. At a charge of 0, with one unpaired electron and 94% of the atoms' spin on one Ti, it has 1 Ti at 1.93 Å, where S had 1 Ti at 2.27 Å and 2 Cu at 2.35 Å (of which 2 Cu are now 3.10 to 3.23 Å away), and lies 0.7 Å off the site.", "With self-interaction taken out, the study in r²SCAN traps an electron 1.07 eV from the conduction-band bottom, at a charge of 0. Methods can differ by half an eV or more on such a carrier, even on one structure.", "HSE06 often makes so wide a gap too narrow, by a few tenths of an eV or, in the widest, by over 2 eV, so levels may lie further from one edge or both than is given, and one just inside the true gap may be missed."], "on_the_method": {"known_error": "Twenty donors' levels were 0.13 eV from measured ones on average, but the eight deeper than 0.1 eV were 0.3 off and the worst 1.2."}}, "run_times": {"this_property": ["Our DFT code, r²SCAN single point (18 atoms, 32 k-points): 9 s on 4 vCPUs (AMD EPYC).", "Our DFT code, HSE06 single point with band energies (18 atoms, 32 k-points, bands at 1 k-point): 68 s on 16 vCPUs (Intel Xeon).", "Our DFT code, r²SCAN single point with band energies (18 atoms, 64 k-points, bands at 4 k-points): 28 s on 4 vCPUs (Intel Xeon).", "Our DFT code, r²SCAN DFPT Γ-point phonons, permittivity and Born charges with their ground state (18 atoms, 32 k-points, further k-points of its own for the field's response): 53 s on 16 vCPUs (Intel Xeon).", "pydefect, finite-size charge corrections, 15 runs: 2 to 4 s each on 4 vCPUs (AMD EPYC), summing to 39 s.", "Its runs, timed or not, include those on the perfect crystal, and the semilocal search for the defect's structures."]}}